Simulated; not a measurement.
{"formula": "TaNi2Pd", "space_group": "I4/mmm", "property": "plasma frequency and Fermi velocity", "method": {"name": "r²SCAN", "program": "The DFT code and BoltzTraP2 26.3.1", "known_error": "In our tests on 28 metals, its plasma frequencies missed the measured ones by 13% in the median and were mostly too high, most of all in the magnets Fe and FeSn, at 1.7 and 2.6 times the measured."}, "notes": ["BoltzTraP2 interpolated the bands from 330 irreducible k-points. The sums over the Fermi surface are at 300 K, without spin–orbit coupling. The plasma frequency is Drude's, unscreened. All electrons are taken to have one mean free path λ, which isn't calculated. Correlations that make electrons heavier are left out."], "structure": {"cell": {"a": 3.761, "c": 7.425}, "sites": [["Ta", "2a", 0, 0, 0], ["Ni", "4d", 0, 0.5, 0.25], ["Pd", "2b", 0, 0, 0.5]], "relaxed_in": "r²SCAN", "starting_structure": "a calculated one from the Open Quantum Materials Database"}, "values": {"plasma_frequency_eV": 4.49, "rms_fermi_velocity_1e5_m_per_s": 5.36, "resistivity_times_mean_free_path_1e-16_ohm_m2": 13.9, "lowest_plasma_frequency_eV": 4.14, "highest_plasma_frequency_eV": 4.66, "resistivity_times_mean_free_path_along_best_axis_1e-16_ohm_m2": 13.1, "resistivity_times_mean_free_path_along_worst_axis_1e-16_ohm_m2": 15.7}, "ground_state": {"method": "r²SCAN", "program": "dft", "energy_above_hull_meV_per_atom": 65, "magnetic_order": "none"}, "notes_on_the_results": {"notes": ["The plasma frequency is 4.66 eV in the ab plane and 4.14 along c, with a root mean square of 4.49. On their own k-mesh, these sums have 0.35 states per eV and atom at the Fermi level.", "The resistivity times λ is 13.1 × 10⁻¹⁶ Ω m² in the ab plane and 15.7 along c, with a harmonic mean of 13.9."]}, "run_times": {"this_property": ["r²SCAN single point with band energies, 3 runs (4 atoms, 864 k-points): from 10 s (bands at 330 k-points) to 18 s (bands at 320 k-points) on 4 vCPUs (AMD EPYC), summing to 39 s.", "BoltzTraP2, band interpolation and Boltzmann transport, 2 runs (4 atoms, 4 bands): 13 s (163 irreducible k-points) and 15 s (330 irreducible k-points) on 4 vCPUs (AMD EPYC).", "Together these used 4.5 vCPU-minutes."]}}